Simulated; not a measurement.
{"formula": "Ba3AsP", "space_group": "P2_1/c", "property": "spin–orbit splittings at the band edges", "method": {"name": "r²SCAN with spin–orbit coupling", "program": "dft", "known_error": "In our tests on 11 semiconductors with no atom heavier than tellurium, r²SCAN's split-off energies were typically 5% under the measured ones (in Carrier and Wei, arXiv:cond-mat/0403409), while its gaps are usually too narrow, and its spin splittings have had only one test against measurement (Sakano et al., arXiv:1205.3005)."}, "notes": ["The bands, and so the gap, were made self-consistent with spin–orbit coupling, with no atom moved.", "The crystal has an inversion, which with time reversal keeps every level twofold, so no band's spins are split.", "Coordinates of k are in the reciprocal axes of the conventional cell."], "caution": "The crystal's structure or ground state is in some doubt; see the notes after the results.", "structure": {"cell": {"a": 9.278, "b": 8.899, "c": 9.068, "beta": 97.44}, "sites": [["Ba", "4e", 0.0706, 0.015, 0.231], ["Ba", "4e", 0.2888, 0.108, 0.5882], ["Ba", "4e", 0.3821, 0.6852, 0.5112], ["As", "4e", 0.0551, 0.7231, 0.0117], ["P", "4e", 0.4216, 0.0841, 0.2653]], "relaxed_in": "r²SCAN+rVV10", "starting_structure": "a calculated one from the Alexandria database"}, "values": {"r²SCAN_gap_without_the_coupling_eV": 0.73, "r²SCAN_gap_with_the_coupling_eV": 0.7, "valence_top_at": "Γ", "conduction_bottom_at": "near k = (0.08, 0, 0.33)", "valence_spin_splitting_meV": 0, "valence_spin_splitting_coefficient_α_eV_Å": 0, "conduction_spin_splitting_meV": 0, "conduction_spin_splitting_coefficient_α_eV_Å": 0}, "ground_state": {"method": "r²SCAN+rVV10", "program": "dft", "energy_above_hull_meV_per_atom": 45, "magnetic_order": "none"}, "notes_on_the_results": {"notes": ["Without the coupling, neither edge is a threefold level that lies clear of the other bands, so no split-off energy is given.", "The remaining notes are on the crystal's structure and ground state.", "At its size, the gap in r²SCAN+rVV10 is typically 20 to 40% too narrow, by our tests, and can be under half the real one."]}, "run_times": {"this_property": ["r²SCAN single point (20 atoms, 16 k-points): 15 s on 4 vCPUs (AMD EPYC).", "r²SCAN single point (20 atoms, 54 k-points): 14 s on 16 vCPUs (AMD EPYC).", "r²SCAN single point with band energies, 3 runs (20 atoms, 36 k-points): from 14 s (bands at 17 k-points) to 33 s (bands at 89 k-points) on 16 vCPUs (AMD EPYC), summing to 61 s.", "r²SCAN+SOC single point with band energies (20 atoms, 3×3×3 k-mesh, with a search for the band edges over many further k-points): 44 s on 16 vCPUs (AMD EPYC).", "Together these used 33 vCPU-minutes."]}}